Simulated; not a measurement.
{"formula": "Cd2MnS3", "space_group": "Cm", "property": "magnetic ground state among collinear orders", "method": {"name": "r²SCAN", "program": "dft", "known_error": "On insulators without a U in our tests, it told rightly whether a magnet has a net moment or is an antiferromagnet in 124 of 135, missed measured ordered moments by 0.4 μB on average, and gave an order to 9 of 22 that really have none. Its competing phases and elements may have used any of our builds. Put on one zero, their energies agreed within 0.13 meV per atom in nine of ten, but about one magnetic run in fifty ended in another state."}, "notes": ["The moments are spins alone, and a site's is that within a sphere whose radius is about 0.4 of its atom's shortest bond.", "A label such as Mn1 counts that element's sites, in the structure's order."], "caution": "Some of these results are doubtful; see the notes after them.", "structure": {"cell": {"a": 15.1, "b": 4.083, "c": 9.72, "beta": 105.23}, "sites": [["Cd", "2a", 0, 0, 0], ["Cd", "2a", 0.0569, 0, 0.6052], ["Cd", "2a", 0.3316, 0, 0.6628], ["Cd", "2a", 0.6688, 0, 0.3255], ["Mn", "2a", 0.3885, 0, 0.2676], ["Mn", "2a", 0.7253, 0, 0.9408], ["S", "2a", 0.209, 0, 0.7996], ["S", "2a", 0.2699, 0, 0.3942], ["S", "2a", 0.537, 0, 0.4432], ["S", "2a", 0.6023, 0, 0.0582], ["S", "2a", 0.871, 0, 0.1257], ["S", "2a", 0.9308, 0, 0.7335]], "relaxed_in": "r²SCAN", "starting_structure": "a calculated one from the Materials Project"}, "values": {"magnetic_order": "antiferromagnetic", "kind_of_order_is_decided_in_this_method": true, "net_moment_μB_per_formula_unit": 0.0, "site_moments_μB": {"Mn1": [4.22, -4.22], "Mn2": [4.21, -4.21]}, "list_of_orders": [{"order": "the ground state's order (spins opposed in half of the Mn1–Mn2 pairs at 4.06 Å, none at 6.66 Å and none at 7.14 Å)", "energy_meV_per_magnetic_atom": -60}, {"order": "spins opposed in half of the Mn1–Mn2 pairs at 4.06 Å, all at 6.66 Å and none at 7.14 Å", "energy_meV_per_magnetic_atom": -59}, {"order": "spins opposed in half of the Mn1–Mn2 pairs at 4.06 Å, none at 6.66 Å and all at 7.14 Å", "energy_meV_per_magnetic_atom": -58}, {"order": "spins opposed in half of the Mn1–Mn2 pairs at 4.06 Å, all at 6.66 Å and all at 7.14 Å", "energy_meV_per_magnetic_atom": -58}, {"order": "spins opposed in all of the Mn1–Mn2 pairs at 4.06 Å, all at 6.66 Å and all at 7.14 Å", "energy_meV_per_magnetic_atom": -42}, {"order": "parallel spins", "energy_meV_per_magnetic_atom": 0}]}, "ground_state": {"method": "r²SCAN", "program": "dft", "energy_above_hull_meV_per_atom": 13}, "notes_on_the_results": {"notes": ["By their coarse meshes of k-points, the list's energies can be several meV off.", "Spins are opposed in half of the Mn1–Mn2 pairs at 4.03 Å and in all of the Mn1–Mn1 pairs at 4.08 Å. The spins form (110) layers 1.3 to 2.6 Å apart, two up and two down.", "This is the lowest state found from 14 collinear starts. The list's distances and energies, per Mn, are from rougher runs with fewer k-points, on the structure relaxed from parallel spins. With the two compared states relaxed and with the full k-points, this state lies 63 meV per Mn below parallel spins. The list leaves out further states, from −41 up.", "By our own fit to the orders' energies, the Mn1–Mn2 pairs at 4.06 Å favour opposed spins, yet this order has half of them parallel. So a non-collinear order, which this search leaves out, may be lower.", "In its magnetic order, a distortion shifts atoms by up to 0.02 Å, which is averaged out in the structure that is given.", "Without a U, the gap in r²SCAN of a compound with moments on an open d shell can be several times too narrow."]}}